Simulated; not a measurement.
{"step": "Ru(CO)4* → Ru(CO)3* + CO*", "covered_by": "Al*, 16 in the cell, or 14.9 a nm²", "face": "RuAl(100)", "about": "Part of a network of reactions for the thermal atomic layer deposition of RuAl on itself. The slab was cut from the crystal at rev-vdW-DF2's lattice (a = 2.993 Å), and is 8.8 Å thick, with its lowest 57% of atoms held and Al outermost. In rev-vdW-DF2 it had the lowest surface energy of 8 endings of 5 low-index faces that aren't polar, each in its smallest cell, at chemical potentials midway between those of the film's equilibria with its two neighbouring solids. In rev-vdW-DF2's tests of this slab with Cl, CO and an adatom, a finer k-mesh than the energies' moved an energy of adsorption by up to 0.02 eV (0.9%), a wider cell (where the site was the same) by 0.02 eV (0.9%), and more held layers by 0.02 eV (1.2%), where the percentages are of those energies' mean size.", "method": "Plane-wave PAW DFT in our DFT code. rev-vdW-DF2 made the structures and vibrations, from starts that learned potentials proposed, and r²SCAN+rVV10, optB88-vdW and RPBE are single points on those structures. optB88-vdW is close kin to rev-vdW-DF2, so their agreement shows little. RPBE has no dispersion, so it binds large fragments too weakly, to the slab and to each other. A star marks what is adsorbed. Energies are electronic, with no zero-point energy unless they say so. PET-MAD ran with D3 dispersion. The slab is Al48Ru36, with its lowest 48 atoms held, in a cell of 1.07 nm² by 30 Å, with a dipole correction. Its k-mesh is 2×2 shifted for structures and 3×3 for energies, which are extrapolated from a Gaussian smearing of 0.2 eV. Each energy had a search for lower electronic states. rev-vdW-DF2's also tested for a magnet, and the other methods have spin only where it found one. In a bond or a structure the slab's atoms are marked (s) and the layer's (l), and z is from the slab's highest atom under the layer alone. Atoms count as bonded within 1.22 times the sum of their covalent radii plus 0.1 Å, and hollows of different stacking aren't told apart. Wavenumbers are with the slab held still, so by the reduced mass the stretch of a bond to one of its atoms is too low, by up to about half where that atom is much the lighter. The layer is held still too, so the stretch of a heavy atom's bond to one of its light atoms can be several times too low. The layer serves as the surface. Its atoms stay near their places in the lowest arrangement found in which all touch the slab, and none of the slab's moves by over about 1.8 Å. Each energy is taken against that layer alone. Whatever the equation names is added to the whole layer. Whether such a layer would form, or last at a process's temperature, isn't tested here. Each reactant and product is at its lowest found, in a cell of its own with the whole layer.", "the_layer_alone_in_rev-vdW-DF2": {"copies_by_their_bonds": {"Al to 4 Al and 1 Ru": 8, "Al to 4 Al": 4, "no bond to the slab": 4}, "contacts_of_bonding_length_between_copies": {"Al–Al": 40}}, "search": "The learned potential PET-MAD began 18 scans and 40 guesses with the bonds half made, and refined the lowest. DFT tried 1 of its lowest paths, and a lower one may exist. Moves between sites are taken to be faster than the step.", "known_errors": ["Against 15 barriers of small molecules on Ru, Rh, Ir and NiAl, derived from measurements (three are those of functionals that match molecular beams, one of them RPBE), the mean absolute error was 0.41 eV (46% of the mean size) in rev-vdW-DF2, 0.50 (55%) in r²SCAN+rVV10, 0.35 (39%) in optB88-vdW and 0.16 (18%) in RPBE. On average rev-vdW-DF2 put the 7 from the gas 0.56 eV (77%) too low, the 5 splittings on the surface 0.29 eV (31%) too low and the 3 recombinations 0.28 eV (22%) too high. In rev-vdW-DF2, 29 differences between them of over 0.2 eV (0.87 on average) were 58% off, and 86% had the right sign. So rev-vdW-DF2 missed our pass mark (0.2 eV and 25%, with differences under 50% off and 85% right in sign). RPBE met it. Trends between faces are barely tested. No measured case had a halogen, a precursor or a large ligand, or was on Mo or a silicide.", "In all 26 whole reactions that were checked against tabulated enthalpies (of metal halides, carbonyls and RuO₄), all four methods put the way from the gaseous precursor to the film too far uphill, by a mean 1.6 to 1.9 eV a molecule (47% to 57% of the mean size). Their spread doesn't show this error, and how it's shared among the steps is unknown.", "That check is of clean faces. Among spectators only two values were checked, water's binding among O on Ru and CO's barrier to burning among O on Rh (with 0.44 of a layer, against the measured 0.5), and the mean absolute error was 0.18 eV (20% of the mean size) in rev-vdW-DF2, 0.33 (37%) in r²SCAN+rVV10, 0.18 (21%) in optB88-vdW and 0.27 (30%) in RPBE. These are too few for a pass.", "A lower arrangement may exist. A fragment that is no step's reactant has seldom had such a start.", "Of 161 random states and tops on covered faces, a search twice as long from another seed found one lower by over 0.1 eV for 29 (18%), by 1.12 eV at most, and only a higher one for 25. It found one for 1 of the 2 that had none.", "In 14 random cases with no spin in the narrower cells, VASP's r²SCAN+rVV10 gave the saddles' heights over their two ends within 0.008 eV of this program's on average (1.0% of their mean size), and 0.04 eV at worst."], "outcome": "The top is a saddle that was converged on DFT's forces, with a negative curvature along its mode. DFT relaxations from its two sides gave the structures before and after it. Those could stop at 0.05 eV/Å, so either may be a shelf and no true minimum.", "top_above_the_reactants_eV": {"covered": {"rev-vdW-DF2": 0.06, "r²SCAN+rVV10": 0.04, "optB88-vdW": 0.05, "RPBE": -0.01, "range": "0.07 eV, of values near zero (0.02 eV without RPBE)"}}, "top_above_the_free_molecule_eV": {"covered": {"rev-vdW-DF2": -3.13, "r²SCAN+rVV10": -3.79, "optB88-vdW": -3.18, "RPBE": -1.45, "range": "2.34 eV, 81% of their mean size (0.66 eV without RPBE)", "signs": "agree"}, "clean": {"rev-vdW-DF2": -3.05, "r²SCAN+rVV10": -3.14, "optB88-vdW": -3.07, "RPBE": -1.94}}, "rise_of_the_top_from_the_clean_face_eV": {"rev-vdW-DF2": -0.08, "r²SCAN+rVV10": -0.65, "optB88-vdW": -0.11, "RPBE": 0.49, "range": "1.14 eV, 343% of their mean size (0.57 eV without RPBE)", "signs": "differ, but only by RPBE's"}, "rates": {"about": "By transition-state theory, at kT/h over the highest in free energy of the top and the two sides, with no tunnelling, diffusion or count of equivalent paths. Where two fragments meet, a constant is per site, and is to be multiplied by both coverages. The adsorbate's atoms vibrate harmonically on a rigid slab, with imaginary modes and those under 50 cm⁻¹ raised to that, which understates the entropy of what is loosely bound. They leave out the layer's own vibrations and the entropy of its arrangements. The products apart have no energy here, so no rise to them is counted.", "°C": [200, 300, 400], "forward": {"rev-vdW-DF2_zero_point_change_to_the_top_eV": -0.02, "rev-vdW-DF2_prefactor_over_the_top_at_300_°C_per_s": "3.3e+12", "log10_rate_constant_per_s": {"rev-vdW-DF2": [12.1, 12.2, 12.2], "r²SCAN+rVV10": [12.2, 12.3, 12.4], "optB88-vdW": [12.2, 12.2, 12.3], "RPBE": [12.7, 12.7, 12.7], "range": [0.6, 0.5, 0.5], "range_without_RPBE": [0.1, 0.1, 0.2]}}, "from_the_gas": {"about": "Of an ideal gas that is trapped at every collision, and then either leaves or takes this step, on 15 sites a nm².", "collisions_per_site_and_s_at_10_Pa": [5500.0, 5000.0, 4600.0], "log10_chance_per_collision": {"rev-vdW-DF2": [0.0, 0.0, 0.0], "r²SCAN+rVV10": [0.0, 0.0, 0.0], "optB88-vdW": [0.0, 0.0, 0.0], "RPBE": [0.0, 0.0, 0.0], "range": [0.0, 0.0, 0.0], "range_without_RPBE": [0.0, 0.0, 0.0]}}}, "in_rev-vdW-DF2": {"apart": {"Ru(CO)4*": "Ru to 3 Al; C to 3 Al; O to 2 Al"}, "along_the_path": {"before": {"eV_against_the_top_on_the_structures_mesh": -0.05, "parting_Ru1–C6_Å": 2.51, "bonded": "Ru to 3 Al; C to 3 Al; O to 2 Al"}, "top": {"eV_against_the_top_on_the_structures_mesh": 0.0, "parting_Ru1–C6_Å": 2.96, "bonded": "Ru to 3 Al; C to 4 Al; O to 2 Al"}, "after": {"eV_against_the_top_on_the_structures_mesh": -0.7, "parting_Ru1–C6_Å": 4.43, "bonded": "Ru to 4 Al; C to 4 Al; O to 2 Al"}}, "at_the_top": {"bonds_to_the_slab_Å": {"Ru1–Al(l)": [2.56, 2.61, 2.66], "C6–Al(l)": [1.97, 2.02, 2.52], "C6–Al(s)": [2.16], "O7–Al(l)": [1.84, 1.91]}, "own_bonds_Å": {"Ru1–C2": 1.87, "C2–O3": 1.16, "Ru1–C4": 1.94, "C4–O5": 1.16, "C6–O7": 1.48, "Ru1–C8": 1.94, "C8–O9": 1.15}, "bader_charge_e": -4.06, "bader_charges_e": {"Ru1": -0.41, "C2": 0.84, "O3": -1.11, "C4": 0.88, "O5": -1.13, "C6": -1.54, "O7": -1.41, "C8": 0.92, "O9": -1.11}, "work_function_eV": {"the_layer_alone": 4.3, "with_it": 4.74}, "wavenumbers_cm-1": "38i 37 54 63 67 71 79 116 149 221 315 359 372 379 388 425 432 457 474 483 513 520 574 804 1941 1957 2000", "structure_Å": "Ru1 0.00 0.00 4.31; C2 -0.96 1.04 5.55; O3 -1.52 1.62 6.37; C4 1.83 0.44 4.79; O5 2.89 0.72 5.14; C6 0.78 -1.74 2.05; O7 0.05 -2.93 2.57; C8 -0.17 -1.73 5.15; O9 -0.30 -2.73 5.73; Al(l) -0.22 2.33 3.16; Al(l) 0.03 0.09 1.66; Al(l) -2.28 -0.46 3.23; Al(s) 0.57 -1.93 -0.10; Al(l) 2.72 -1.52 1.78; Al(l) -1.58 -2.55 1.65; Al(l) 0.91 -4.29 1.67"}}, "doubts": ["Some of these results are doubtful; see the notes after them."], "notes_on_the_results": {"doubts": ["The layer itself may not last. In rev-vdW-DF2 a structure of it in which a copy rose out of contact with the slab lay 0.46 eV lower, and was set aside."]}, "run_times": ["a search for a fragment's layers with the learned potential PET-MAD (108 atoms): 731 s on 16 vCPUs (AMD EPYC).", "anneals by molecular dynamics, and relaxations with a learned potential, and not DFT (100 atoms): 118 s on one shared H100.", "relaxations with a learned potential, and not DFT (100 atoms): 1 s on one shared H100.", "rev-vdW-DF2 relaxation of a slab in our DFT code, 5 runs (100 atoms): 37 to 77 s each on 16 vCPUs (AMD EPYC).", "rev-vdW-DF2 single point on a slab in our DFT code, with a search for lower electronic states, 4 runs (100 to 109 atoms): 21 to 1,519 s each on 16 vCPUs (AMD EPYC, Intel Xeon).", "a search for a fragment's poses with the learned potential PET-MAD (109 atoms): 1,824 s on 16 vCPUs (Intel Xeon).", "a search for a step's saddles with the learned potential PET-MAD (109 atoms): 897 s on 16 vCPUs (Intel Xeon).", "rev-vdW-DF2 search for a saddle and its ends in our DFT code, with the learned potential PET-MAD choosing the steps (109 atoms): 647 s on 16 vCPUs (Intel Xeon).", "r²SCAN+rVV10 single point on a slab in our DFT code, with a search for lower electronic states, 2 runs (100 to 109 atoms): 140 to 263 s each on 16 vCPUs (AMD EPYC, Intel Xeon).", "optB88-vdW single point on a slab in our DFT code, with a search for lower electronic states, 2 runs (100 to 109 atoms): 52 s each on 16 vCPUs (AMD EPYC).", "RPBE single point on a slab in our DFT code, with a search for lower electronic states, 2 runs (100 to 109 atoms): 41 to 59 s each on 16 vCPUs (AMD EPYC, Intel Xeon).", "rev-vdW-DF2 force constants of an adsorbate by finite differences in our DFT code, 2 runs (109 atoms): 681 to 778 s each on 16 vCPUs (AMD EPYC, Intel Xeon)."]}